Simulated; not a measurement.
{"fragment": "SiH2I", "formula": "SiH2I", "covered_by": "Me-amd*, 4 in the cell, or 2.7 a nm²", "abbreviations": {"Me-amd": "N,N'-dimethylacetamidinate, C4H9N2"}, "face": "CoSi₂(111)", "about": "Part of a network of reactions for the thermal atomic layer deposition of CoSi2 on itself. The slab was cut from the crystal at rev-vdW-DF2's lattice (a = 5.349 Å), and is 10.7 Å thick, with its lowest 50% of atoms held and Si outermost. In rev-vdW-DF2 it had the lowest surface energy of 18 endings of 9 low-index faces that aren't polar, each in its smallest cell, at chemical potentials midway between those of the film's equilibria with its two neighbouring solids. In rev-vdW-DF2's tests of this slab with Cl, CO and an adatom, a finer k-mesh than the energies' moved an energy of adsorption by up to 0.02 eV (1.6%), a wider cell (where the site was the same) by 0.01 eV (1.2%), and more held layers by 0.09 eV (7.5%), where the percentages are of those energies' mean size.", "method": "Plane-wave PAW DFT in our DFT code. rev-vdW-DF2 made the structures and vibrations, from starts that learned potentials proposed, and r²SCAN+rVV10, optB88-vdW and RPBE are single points on those structures. optB88-vdW is close kin to rev-vdW-DF2, so their agreement shows little. RPBE has no dispersion, so it binds large fragments too weakly, to the slab and to each other. A star marks what is adsorbed. Energies are electronic, with no zero-point energy unless they say so. PET-MAD ran with D3 dispersion. The slab is Co48Si96, with its lowest 72 atoms held, in a cell of 1.49 nm² by 27.5 Å, with a dipole correction. Its k-mesh is 2×2 shifted for structures and 3×3 shifted for energies, which are extrapolated from a Gaussian smearing of 0.2 eV. Each energy had a search for lower electronic states. rev-vdW-DF2's also tested for a magnet, and the other methods have spin only where it found one. In a bond or a structure the slab's atoms are marked (s) and the layer's (l), and z is from the slab's highest atom under the layer alone. Atoms count as bonded within 1.22 times the sum of their covalent radii plus 0.1 Å, and hollows of different stacking aren't told apart. Wavenumbers are with the slab held still, so by the reduced mass the stretch of a bond to one of its atoms is too low, by up to about half where that atom is much the lighter. The layer is held still too, so the stretch of a heavy atom's bond to one of its light atoms can be several times too low. The layer's copies are spectators, and whatever the equation names is added to them. Every structure has that same count, which stay whole on the slab but are arranged anew, and its energy is taken against the layer alone, as its own search arranged it, which needn't be the lowest way. What is added can squeeze the spectators into the rest of a small cell, which can cost more than on a wide face at this coverage. Only a metal atom that is added, bare or in a complex, may bond to spectators, and not if one of its ligands is their like. Any other bond to one counts as another species, and so as another step. Whether such a layer would form, or last at a process's temperature, isn't tested here.", "the_layer_alone_in_rev-vdW-DF2": {"copies_by_their_bonds": {"N to 1 Co; N to 1 Si": 3, "N to 1 Co and 1 Si; N to 1 Si": 1}}, "known_errors": ["Against 9 binding energies of H, O and small molecules on Ru, Rh and Ir, derived from measurements, the mean absolute error was 0.33 eV (29% of the mean size) in rev-vdW-DF2, 0.49 (43%) in r²SCAN+rVV10, 0.33 (29%) in optB88-vdW and 0.29 (25%) in RPBE. In rev-vdW-DF2, all of them were too strong. RPBE's error is mostly that of NH₃ and two alkanes, which it binds too weakly or not at all. In rev-vdW-DF2, 7 differences between them of over 0.2 eV (0.61 on average) were 25% off, and 100% had the right sign. So rev-vdW-DF2 missed our pass mark (0.2 eV and 25%, with differences under 50% off and 85% right in sign). Trends between faces are barely tested. No measured case had a halogen, a precursor or a large ligand, or was on Mo or a compound.", "That check is of clean faces. Among spectators only two values were checked, water's binding among O on Ru and CO's barrier to burning among O on Rh (with 0.44 of a layer, against the measured 0.5), and the mean absolute error was 0.18 eV (20% of the mean size) in rev-vdW-DF2, 0.33 (37%) in r²SCAN+rVV10, 0.18 (21%) in optB88-vdW and 0.27 (30%) in RPBE. These are too few for a pass.", "A lower arrangement may exist. A fragment that is no step's reactant has seldom had such a start.", "Of 161 random states and tops on covered faces, a search twice as long from another seed found one lower by over 0.1 eV for 29 (18%), by 1.12 eV at most, and only a higher one for 25. It found one for 1 of the 2 that had none.", "In 14 random cases with no spin in the narrower cells, VASP's r²SCAN+rVV10 gave the saddles' heights over their two ends within 0.008 eV of this program's on average (1.0% of their mean size), and 0.04 eV at worst."], "search": "The learned potential PET-MAD relaxed 68 starts, and then 32 changes to the lowest. Some were set aside, as it bonded to a spectator (3 starts); it broke up (2 starts). Another learned potential relaxed the lowest again. DFT relaxed 4 of the proposed structures.", "reaction": "SiH4(g) + HI(g) → SiH2I* + 1.5 H2(g)", "its_energy_eV": {"covered": {"rev-vdW-DF2": -1.98, "r²SCAN+rVV10": -2.04, "optB88-vdW": -2.11, "RPBE": -0.7, "range": "1.41 eV, 83% of their mean size (0.13 eV without RPBE)", "signs": "agree"}, "clean": {"rev-vdW-DF2": -1.8, "r²SCAN+rVV10": -1.96, "optB88-vdW": -1.77, "RPBE": -1.09}}, "rise_from_the_clean_face_eV": {"rev-vdW-DF2": -0.18, "r²SCAN+rVV10": -0.08, "optB88-vdW": -0.34, "RPBE": 0.39, "range": "0.73 eV, 295% of their mean size (0.26 eV without RPBE)", "signs": "differ, but only by RPBE's"}, "in_rev-vdW-DF2": {"bonded": "Si to 1 Co and 2 Si", "bonded_on_the_clean_face": "Si to 1 Co and 1 Si", "bonds_to_the_slab_Å": {"Si1–Co(s)": [2.27], "Si1–Si(s)": [2.73, 2.87]}, "own_bonds_Å": {"Si1–H2": 1.51, "Si1–H3": 1.51, "Si1–I4": 2.61}, "bader_charge_e": -0.26, "bader_charges_e": {"Si1": 1.6, "H2": -0.65, "H3": -0.65, "I4": -0.56}, "work_function_eV": {"the_layer_alone": 2.35, "with_it": 2.97}, "wavenumbers_cm-1": "27 42 72 169 238 301 479 656 734 944 2044 2057", "to_the_nearest_spectators_Å": ["Si1–H(l) 2.79", "I4–H(l) 2.96", "I4–H(l) 2.97"], "structure_Å": "Si1 0.00 0.00 1.74; H2 -0.12 -1.21 2.63; H3 1.32 0.56 2.21; I4 -1.45 1.47 3.34; Co(s) -0.38 -0.14 -0.49; Si(s) 0.73 1.82 -0.16; Si(s) 0.58 -2.11 -0.12; H(l) -1.92 -2.02 1.88; H(l) -4.39 1.80 3.29; H(l) -2.06 4.33 2.88"}, "notes": ["Some of the clean face's values are from a cell of another width."], "doubts": ["Some of these results are doubtful; see the notes after them."], "notes_on_the_results": {"doubts": ["In rev-vdW-DF2 1 of 4 starts of SiH2I* didn't stay as they were. The lowest of those became SiH2* + I*, 0.12 eV above the given state, which may be short-lived."]}, "run_times": ["a search for a fragment's layers with the learned potential PET-MAD (249 atoms): 7,604 s on 16 vCPUs (AMD EPYC).", "anneals by molecular dynamics, and relaxations with a learned potential, and not DFT (204 atoms): 134 s on one shared H100.", "relaxations with a learned potential, and not DFT, 2 runs (204 to 208 atoms): 2 to 4 s each on one shared H100.", "rev-vdW-DF2 relaxation of a slab in our DFT code, 9 runs (204 to 208 atoms): 187 to 1,252 s each on 16 vCPUs (AMD EPYC, Intel Xeon).", "rev-vdW-DF2 single point on a slab in our DFT code, with a search for lower electronic states, 3 runs (204 to 208 atoms): 347 to 492 s each on 32 vCPUs (AMD EPYC, Intel Xeon).", "a search for a fragment's poses with the learned potential PET-MAD (148 atoms): 428 s on 16 vCPUs (Intel Xeon).", "a search for a fragment's poses among spectators with the learned potential PET-MAD (208 atoms): 968 s on 16 vCPUs (AMD EPYC).", "r²SCAN+rVV10 single point on a slab in our DFT code, with a search for lower electronic states, 2 runs (204 to 208 atoms): 180 to 402 s each on 32 vCPUs (AMD EPYC).", "optB88-vdW single point on a slab in our DFT code, with a search for lower electronic states, 2 runs (204 to 208 atoms): 84 to 192 s each on 32 vCPUs (AMD EPYC, Intel Xeon).", "RPBE single point on a slab in our DFT code, with a search for lower electronic states, 2 runs (204 to 208 atoms): 52 to 122 s each on 32 vCPUs (AMD EPYC, Intel Xeon).", "rev-vdW-DF2 single point on a slab in our DFT code, with a search for lower electronic states (204 atoms): 98 s on 16 vCPUs (Intel Xeon).", "rev-vdW-DF2 force constants of an adsorbate by finite differences in our DFT code (208 atoms): 1,412 s on 16 vCPUs (Intel Xeon)."]}